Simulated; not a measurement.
{"formula": "BiMnS2Cl", "space_group": "Pnma", "property": "refractive index and optical absorption", "method": {"name": "r²SCAN by independent particles, moved to HSE06's gap, without excitons, local fields, phonons or spin–orbit coupling", "program": "dft", "known_error": "We have no test on magnets, and in our tests on 54 other crystals with direct gaps over 1.2 eV, it missed the refractive index measured below the gap by 3% on average."}, "notes": ["In a magnet one shift for all transitions is crude, and those within an ion's own shell, which colour many such crystals, are missing. Its magnetic order, with its orbitals, has less symmetry than the given structure, and so adds to any difference between polarisations. Domains, or warmth, would average that part out. If p, d or f levels of Bi form a band edge, spin–orbit coupling mixes them, which can brighten a weak or forbidden transition, though not one that parity forbids.", "The onsets share the error of HSE06's gap. In our tests on 44 magnetic insulators of 3d metals, HSE06 missed the measured gap, mostly an edge of absorption, by 0.7 eV on average, and was usually too wide.", "The remaining notes are on the crystal's structure and ground state.", "Without spin–orbit coupling, the gap in r²SCAN of a compound of Pb, Bi or Po can be far wider than the real one, as it is in PbTe and Bi₂Te₃.", "With spin–orbit coupling a gap in r²SCAN is usually too narrow, so it needn't be nearer the real one than the gap without.", "r²SCAN can choose the wrong magnetic order, or give one to a crystal that really has none."], "caution": "Some of these results are doubtful; see the notes after them.", "structure": {"cell": {"a": 9.417, "b": 3.889, "c": 12.356}, "sites": [["Bi", "4c", 0.1997, 0.25, 0.0316], ["Mn", "4c", 0.4988, 0.25, 0.7589], ["S", "4c", 0.252, 0.25, 0.6782], ["S", "4c", 0.447, 0.25, 0.3835], ["Cl", "4c", 0.0612, 0.25, 0.3858]], "relaxed_in": "r²SCAN", "starting_structure": "a measured one from the Crystallography Open Database"}, "values": {"refractive_index_at_long_wavelengths": 2.71, "electronic_permittivity": 7.36, "refractive_index_at_589_nm": 2.95, "refractive_index_at_589_nm_by_polarisation": {"along a": 2.82, "along b": 3.08, "along c": 2.95}, "birefringence_at_long_wavelengths": 0.192, "birefringence_at_589_nm": 0.269, "abbe_number": 8.4, "onset_of_direct_absorption_at_1_per_μm_eV": 2.94, "onset_above_band_gap_eV": 0.22, "onset_of_direct_absorption_at_10_per_μm_eV": 3.18, "direct_absorption_at_589_nm_per_μm": 0, "efficiency_of_an_ideal_solar_cell_0.5_μm_thick_by_direct_absorption_percent": 5.0}, "ground_state": {"method": "r²SCAN", "program": "dft", "energy_above_hull_meV_per_atom": 0, "magnetic_order": "antiferromagnetic"}, "notes_on_the_results": {"notes": ["Every transition is moved up by 0.72 eV, which makes the least direct gap 2.89 eV, as in HSE06. The band gap in HSE06 is 2.72 eV, and without phonons nothing is absorbed between the two.", "The transition across r²SCAN's least direct gap is forbidden or nearly so: its Kane energy 2|p|²/m is under 0.01 eV. The first transition at that point whose mean Kane energy is 1 eV or more lies 0.68 eV higher.", "The polarisations' onsets lie close together: their spread, from where one reaches 1 per μm to where all do, is 0.02 eV.", "Up to 10 eV, the mean ε₂, smoothed, has a peak of 13 at 4.8 eV.", "Sunlight (AM1.5G) offers 3.8 mA/cm² above the band gap of 2.72 eV, of which a film 500 nm thick on a mirror, with no reflection at its front, absorbs 2.3 by direct transitions. With only the radiative loss of a perfect absorber with that gap, a film's efficiency would be 5.0%.", "The order of its spins splits polarisations that the given structure makes alike, so the spread of the onsets is unsure, and the birefringence may owe something to that order.", "Spin–orbit coupling, which is left out, narrows the band gap by an estimated 0.68 eV, and may move the onsets by as much. The Abbe number would be lower, with the edge so near to blue light. A solar cell's efficiency could be far from this one.", "The remaining notes are on the crystal's structure and ground state.", "The ground state's band edges weren't searched for again with spin–orbit coupling, so its gap with that may be too wide."]}, "run_times": {"this_property": ["HSE06 single point with band energies (40 atoms, 12 k-points, bands at 7 k-points, spin-polarised): 2.4 min on 32 vCPUs (AMD EPYC).", "r²SCAN single point with independent-particle optics, 2 runs (40 atoms, 54 k-points, spin-polarised): 90 s (1 k-point for the optics, 106 empty bands) and 70 min (208 empty bands) on 16 vCPUs (AMD EPYC).", "Together these used 20 vCPU-hours."]}}